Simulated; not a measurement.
{"formula": "LaAlUO6", "space_group": "P-31c", "property": "effective masses", "method": {"name": "r²SCAN without spin–orbit coupling or phonons, as the bare bands' conductivity masses, averaged over each edge's carriers at 300 K", "program": "The DFT code and BoltzTraP2 26.3.1"}, "notes": ["A carrier's mass is the harmonic mean over directions.", "The distance to the next band is the least at one k-point, among the states within 0.1 eV of the edge.", "A density-of-states mass gives the effective density of states at 300 K, and can lie under the conductivity mass where a band isn't parabolic.", "In reality an actinide's 5f bands are much changed by spin–orbit coupling and by correlation, which are left out, so the figures for any edge that is made of them are only a rough guide.", "Coordinates of k are in the reciprocal axes of the conventional cell.", "The remaining notes are on the crystal's structure and ground state.", "Where empty 5f levels set the gap, that in r²SCAN can be far narrower than a hybrid functional's, and we haven't tested it against measurement.", "With spin–orbit coupling a gap in r²SCAN is usually too narrow, so it needn't be nearer the real one than the gap without."], "caution": "Some of these results are doubtful; see the notes after them.", "values": {"electron_mass_mₑ": 39, "electron_masses_by_direction_mₑ": {"in the ab plane": 42, "along c": 35}, "electron_density_of_states_mass_mₑ": 17, "effective_density_of_conduction_states_at_300_K_per_cm3": 1.8e+21, "conduction_bottom_at": "Γ", "distance_to_the_next_conduction_band_eV": 0.0, "hole_mass_mₑ": 2.2, "hole_masses_by_direction_mₑ": {"in the ab plane": 2.5, "along c": 1.9}, "hole_density_of_states_mass_mₑ": 3.2, "effective_density_of_valence_states_at_300_K_per_cm3": 1.4e+20, "valence_top_at": "Γ", "distance_to_the_next_valence_band_eV": 0.14}, "structure": {"cell": {"a": 5.296, "c": 10.363}, "sites": [["La", "2b", 0, 0, 0], ["Al", "2c", "1/3", "2/3", 0.25], ["U", "2d", "2/3", "1/3", 0.25], ["O", "12i", 0.022, 0.3769, 0.1457]], "relaxed_in": "r²SCAN", "starting_structure": "a calculated one from the Alexandria database"}, "ground_state": {"method": "r²SCAN", "program": "dft", "energy_above_hull_meV_per_atom": 79, "magnetic_order": "none"}, "notes_on_the_results": {"notes": ["With spin–orbit coupling the valence top is at a point near k = (0.67, −0.33, 0.17), so the holes' masses may differ from these."], "on_the_method": {"known_error": "We have no test on bands as narrow as its electrons', whose masses depend strongly on the functional, and whose real carriers often hop as small polarons."}}, "run_times": {"this_property": ["r²SCAN single point with band energies, 2 runs (18 atoms, 48 k-points): 10 s (bands at 20 k-points) and 15 s (bands at 35 k-points) on 4 vCPUs (Intel Xeon).", "r²SCAN single point with band energies, 4 runs (18 atoms, 48 k-points): from 11 s (bands at 87 k-points) to 38 s (bands at 320 k-points) on 16 vCPUs (Intel Xeon), summing to 93 s.", "BoltzTraP2, band interpolation and Boltzmann transport (18 atoms, 6 bands, 305 irreducible k-points): 14 s on 4 vCPUs (AMD EPYC).", "Together these used 27 vCPU-minutes."]}}